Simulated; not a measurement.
{"formula": "C13H10N2O8", "space_group": "P-1", "property": "refractive index and optical absorption", "method": {"name": "r²SCAN+rVV10 by independent particles, moved to HSE06's gap, without excitons, local fields, phonons or spin–orbit coupling", "program": "dft", "known_error": "In our tests on three crystals of molecules or rare-gas atoms the refractive index was 6 to 9% too high, partly because their relaxed cells are denser than the measured ones."}, "notes": ["Local fields, which are strong in a molecule or a molecular ion, would lower the index most along its bonds, and can halve the birefringence, though they hardly changed a carbonate's.", "The onsets rest on HSE06's gap, which is too narrow in such crystals, and leave out excitons, which lower a real edge and so take back much of that error, or reverse it. In our two tests, that gap lay 0.3 and 0.4 eV above the measured edge of absorption.", "Coordinates of k are in the reciprocal axes of the conventional cell.", "The remaining notes are on the crystal's structure and ground state.", "In a crystal of molecules, the gap in r²SCAN+rVV10 was typically 35 to 45% narrower than by G₀W₀ in our tests."], "values": {"refractive_index_at_long_wavelengths": 1.77, "electronic_permittivity": 3.13, "refractive_index_at_589_nm": 1.82, "refractive_index_at_589_nm_by_polarisation": {"nearly perpendicular to the bc plane": 1.62, "at 25° from b": 1.84, "at 23° from c": 1.97}, "birefringence_at_long_wavelengths": 0.308, "birefringence_at_589_nm": 0.351, "abbe_number": 21, "onset_of_direct_absorption_at_1_per_μm_eV": 3.99, "onset_above_band_gap_eV": 0.08, "onset_of_direct_absorption_at_10_per_μm_eV": 4.24, "direct_absorption_at_589_nm_per_μm": 0, "efficiency_of_an_ideal_solar_cell_0.5_μm_thick_by_direct_absorption_percent": 0.0}, "structure": {"cell": {"a": 7.505, "b": 9.61, "c": 9.743, "alpha": 88.08, "beta": 67.23, "gamma": 70.16}, "sites": [["C", "2i", 0.0392, 0.3301, 0.0667], ["C", "2i", 0.2266, 0.7065, 0.3329], ["C", "2i", 0.2666, 0.5669, 0.7471], ["C", "2i", 0.2548, 0.0367, 0.6914], ["C", "2i", 0.2493, 0.8847, 0.4995], ["C", "2i", 0.2548, 0.0218, 0.5372], ["C", "2i", 0.2523, 0.2832, 0.4506], ["C", "2i", 0.2603, 0.1258, 0.4304], ["C", "2i", 0.2593, 0.8451, 0.3606], ["C", "2i", 0.2979, 0.6006, 0.8684], ["C", "2i", 0.279, 0.0818, 0.2887], ["C", "2i", 0.2838, 0.9427, 0.2507], ["C", "2i", 0.333, 0.8968, 0.0907], ["H", "2i", 0.0202, 0.3957, 0.2753], ["H", "2i", 0.0807, 0.6994, 0.0873], ["H", "2i", 0.2042, 0.2855, 0.0026], ["H", "2i", 0.239, 0.9575, 0.9297], ["H", "2i", 0.2354, 0.8082, 0.5835], ["H", "2i", 0.2276, 0.5154, 0.3991], ["H", "2i", 0.2802, 0.2333, 0.6575], ["H", "2i", 0.2992, 0.158, 0.2047], ["H", "2i", 0.3724, 0.5165, 0.6358], ["H", "2i", 0.4369, 0.5894, 0.8832], ["O", "2i", 0.1699, 0.69, 0.2344], ["O", "2i", 0.2031, 0.9867, 0.0395], ["O", "2i", 0.2066, 0.3713, 0.3606], ["O", "2i", 0.2625, 0.1566, 0.742], ["O", "2i", 0.2528, 0.9307, 0.7662], ["O", "2i", 0.2543, 0.6077, 0.4257], ["O", "2i", 0.2928, 0.3235, 0.5536], ["O", "2i", 0.4858, 0.7905, 0.0176], ["N", "2i", 0.0562, 0.6105, 0.7907], ["N", "2i", 0.1057, 0.6644, 0.9817]], "relaxed_in": "r²SCAN+rVV10", "starting_structure": "a measured one from the Crystallography Open Database"}, "ground_state": {"method": "r²SCAN+rVV10", "program": "dft", "energy_above_hull_meV_per_atom": 174, "magnetic_order": "none"}, "notes_on_the_results": {"notes": ["Every transition is moved up by 0.86 eV, which makes the least direct gap 3.91 eV, as in HSE06. That is also its band gap.", "The transition across r²SCAN+rVV10's least direct gap, at the zone-boundary point k = (0.5, 0, 0), is weak: its Kane energy 2|p|²/m is 0.02 eV, as a mean over polarisations. The first transition at that point whose mean Kane energy is 1 eV or more lies 1.00 eV higher.", "Some polarisation reaches 1 per μm at 3.94 eV, and at 4.19 eV all of them do, a spread of 0.24 eV. The first polarisation lies at 31° from b and the last at 52° from b, 83° apart. In between, the strongest absorption falls back to 1.6 per μm, at 4.01 eV.", "Up to 11 eV, the mean ε₂, smoothed by 0.1 eV, has 5 peaks, of which the lowest in energy and the most prominent are 2.9 at 4.8 eV, 2.3 at 5.6 eV, 2.5 at 7.2 eV and 2.3 at 8.3 eV.", "The remaining notes are on the crystal's structure and ground state.", "Its volume ends 6% smaller than in the measured structure from which it began. The calculation leaves out thermal and zero-point expansion."]}, "run_times": {"this_property": ["HSE06 single point with band energies (66 atoms, 12 k-points, bands at 8 k-points): 53 s on 32 vCPUs (Intel Xeon).", "r²SCAN+rVV10 single point with independent-particle optics (66 atoms, 36 k-points, 272 bands, k·p interpolation between the k-points): 2.1 min on 16 vCPUs (Intel Xeon).", "r²SCAN+rVV10 single point with independent-particle optics (66 atoms, 36 k-points, 1 k-point for the optics, 91 empty bands): 70 s on 16 vCPUs (Intel Xeon).", "Together these used 80 vCPU-minutes."]}}